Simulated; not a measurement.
{"formula": "Nb3SiS6", "space_group": "P6_322", "property": "optical response and colour of a metal", "method": {"name": "r²SCAN", "program": "dft", "known_error": "In our tests on 21 metals, its reflectance near 633 nm missed the measured one by 4 percentage points in the median, but by 19 to 28 in copper, TiN and AuAl₂, and in an earlier test by 38 in VN."}, "notes": ["The spectrum is that of independent particles, without local fields or spin–orbit coupling. The free electrons' damping isn't calculated, but taken as 0.1 eV. The transitions between bands are smeared by 0.1 eV, and their lifetimes, which would smooth peaks and dips, are left out.", "A reflectance is a flat surface's at normal incidence, and the colour is that of its mirror reflection in daylight. They and ε are means over polarisations. The film is free-standing and has that mean ε, and the sunlight is AM1.5G. The sphere is far smaller than the wavelength, and a value for a range is a mean over photon energy.", "The lowest plasmon is taken as the first energy at which ε₁ rises through zero with an ε₂ under 2, or under 5 if that zero is sharp. The strongest peak of energy loss can lie far higher. Over 8 eV ε₁ often grazes zero, so the plasmon can be many eV wide, and another zero could have counted. Its energy hasn't been tested against measurement."], "structure": {"cell": {"a": 5.784, "c": 12.568}, "sites": [["Nb", "2a", 0, 0, 0], ["Nb", "4f", "1/3", "2/3", 0.5054], ["Si", "2c", "1/3", "2/3", 0.25], ["S", "12i", 0.0088, 0.339, 0.3747]], "relaxed_in": "r²SCAN", "starting_structure": "a guess, made by putting other elements into another crystal's structure, and relaxing or resizing it with learned potentials"}, "values": {"unscreened_plasma_energy_of_free_electrons_eV": 2.6, "least_unscreened_plasma_energy_over_polarisations_eV": 1.91, "polarisation_of_plasmon_and_onset": "across c", "lowest_plasmon_eV": 21.47, "interband_onset_eV": null, "reflectance_percent": {"450 nm": 44, "550 nm": 45, "633 nm": 44, "650 nm": 43}, "permittivity_at_633_nm": {"ε1": 19, "ε2": 12}, "interband_ε2": {"0.5 eV": 9.0, "0.75 eV": 4.2, "1 eV": 4.9, "1.25 eV": 0.59, "1.5 eV": 0.98, "2 eV": 13, "3 eV": 12, "5 eV": 12}, "colour_CIELAB": {"L*": 73, "a*": -2, "b*": 2, "C*": 3}, "sunlight_absorbed_by_an_opaque_piece_percent": 62, "daylight_through_a_10_nm_film_percent": 25, "width_of_hyperbolic_range_eV": 0.0, "absorption_of_a_small_sphere_in_water_um2_per_um3": {"400 to 700 nm": 10, "700 to 1350 nm": 2.0}, "mean_interband_ε2_from_800_to_2500_nm": 3.3}, "ground_state": {"method": "r²SCAN", "program": "dft", "energy_above_hull_meV_per_atom": 92, "magnetic_order": "none"}, "notes_on_the_results": {"notes": ["The free electrons' plasma energy is 2.60 eV (2.9 across c and 1.9 along c). The plasmon is given for light polarised across c, where the crystal conducts best. That polarisation's ε₁ first rises through zero at 0.74 eV, but with an ε₂ of 4.9 that is too damped to count as a plasmon. With such a loss a zero counts only if its width is under a fifth of its energy, and this one's width is 0.18 eV, which depends on the assumed damping. The lowest zero that is sharp, or has little loss, is the plasmon at 21.47 eV.", "Up to 8 eV, the mean ε₂ of the transitions between bands has local peaks of 17 at 2.4 eV and 14 at 4.7 eV. For light polarised across c, the ε₂ of the transitions between bands is already over 1 at 0.3 eV, the lowest energy that is looked at, so no onset is given. But it falls under 1 higher up. Counting only energies below 5 eV, it stays there longest from 1.24 eV, and that stretch ends at 1.51 eV. A clear window, in which it stays under 1 just above the plasmon, is looked for only where the plasmon lies under 5 eV.", "At 633 nm, depending on the polarisation, it reflects 45% across c and 42% along c, a contrast of 3 points.", "Between 0.5 and 5 eV, a small sphere of it in water absorbs with its most prominent peak at 3.79 eV, where its cross-section for each volume is 27 μm² per μm³ and ε is 1.7 + 7.9i for the polarisation that absorbs most. The sphere's plasmon needs ε₁ near −3.5 and a small ε₂.", "From 5.50 eV to 5.97 eV, ε₁ is negative for one polarisation and positive for another, and that is the widest of several such stretches. But to count as hyperbolic it has to be larger in size than ε₂ in both, and no such range is 0.05 eV wide. Within that stretch it comes nearest at 5.88 eV, where ε is −1.2 + 9.5i across c and 2.4 + 20i along c."]}, "run_times": {"this_property": ["r²SCAN single point with independent-particle optics (20 atoms, 256 k-points, 216 bands, k·p interpolation between the k-points): 3.4 min on 4 vCPUs (AMD EPYC)."]}}